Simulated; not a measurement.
{"formula": "Sr3O2(SO4)", "space_group": "Cmc2_1", "property": "spin–orbit splittings at the band edges", "method": {"name": "r²SCAN with spin–orbit coupling", "program": "dft", "known_error": "In our tests on 11 semiconductors with no atom heavier than tellurium, r²SCAN's split-off energies were typically 5% under the measured ones (in Carrier and Wei, arXiv:cond-mat/0403409), while its gaps are usually too narrow, and its spin splittings have had only one test against measurement (Sakano et al., arXiv:1205.3005)."}, "notes": ["The bands, and so the gap, were made self-consistent with spin–orbit coupling, with no atom moved.", "The remaining notes are on the crystal's structure and ground state.", "The gap in r²SCAN is typically 20 to 30% too narrow, by our tests."], "structure": {"cell": {"a": 9.627, "b": 11.678, "c": 6.05}, "sites": [["Sr", "4a", 0, 0.0882, 0], ["Sr", "8b", 0.2131, 0.3976, 0.002], ["S", "4a", 0, 0.3252, 0.5039], ["O", "4a", 0, 0.2951, 0.7445], ["O", "4a", 0, 0.4517, 0.4792], ["O", "8b", 0.1255, 0.2773, 0.3954], ["O", "8b", 0.163, 0.0012, 0.25]], "relaxed_in": "r²SCAN", "starting_structure": "a calculated one from the Alexandria database"}, "values": {"r²SCAN_gap_without_the_coupling_eV": 3.0, "r²SCAN_gap_with_the_coupling_eV": 3.0, "valence_top_at": "Γ", "conduction_bottom_at": "Γ", "valence_spin_splitting_meV": 0, "valence_spin_splitting_coefficient_α_eV_Å": "under 0.05", "conduction_spin_splitting_meV": 0, "conduction_spin_splitting_coefficient_α_eV_Å": "under 0.05"}, "ground_state": {"method": "r²SCAN", "program": "dft", "energy_above_hull_meV_per_atom": 110, "magnetic_order": "none"}, "notes_on_the_results": {"notes": ["Without the coupling, neither edge is a threefold level that lies clear of the other bands, so no split-off energy is given.", "Spins at the valence edge: the band's two branches lie within 1 meV of each other. Near Γ they have no splitting that is linear in k, or one with a coefficient under 0.05 eV Å.", "Spins at the conduction edge: the band's two branches lie within 1 meV of each other. Near Γ they have no splitting that is linear in k, or one with a coefficient under 0.05 eV Å."]}, "run_times": {"this_property": ["r²SCAN+SOC single point with band energies (20 atoms, 32 k-points, with a search for the band edges over many further k-points): 61 s on 16 vCPUs (AMD EPYC)."]}}